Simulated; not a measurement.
{"formula": "C3H14F5N", "space_group": "P-1", "property": "band gap", "method": {"name": "HSE06, without phonons or spin–orbit coupling, but for the values that name the coupling", "program": "dft", "known_error": "In our tests on crystals of molecules or rare-gas atoms, HSE06's gap was 2 to 4.6 eV narrower than our G₀W₀'s and 3.8 narrower than one measured band gap, though 0.3 above one edge of absorption."}, "notes": ["Coordinates of k are in the reciprocal axes of the conventional cell."], "caution": "The crystal's structure or ground state is in some doubt; see the notes after the results.", "structure": {"cell": {"a": 6.116, "b": 6.58, "c": 9.887, "alpha": 84.34, "beta": 71.8, "gamma": 88.29}, "sites": [["C", "2i", 0.024, 0.1064, 0.2933], ["C", "2i", 0.1159, 0.5463, 0.7481], ["C", "2i", 0.2961, 0.378, 0.1606], ["H", "2i", 0, 0.0659, 0.1947], ["H", "2i", 0.0733, 0.3865, 0.7523], ["H", "2i", 0.0959, 0.3654, 0.3707], ["H", "2i", 0.1354, 0.5812, 0.849], ["H", "2i", 0.1316, 0.9235, 0.6168], ["H", "2i", 0.1674, 0.0226, 0.314], ["H", "2i", 0.2717, 0.5855, 0.6605], ["H", "2i", 0.2448, 0.9172, 0.9687], ["H", "2i", 0.279, 0.3333, 0.0613], ["H", "2i", 0.3022, 0.7037, 0.3908], ["H", "2i", 0.3259, 0.5415, 0.1522], ["H", "2i", 0.4338, 0.2921, 0.1872], ["H", "2i", 0.4038, 0.2097, 0.5308], ["H", "2i", 0.4293, 0.1418, 0.7894], ["N", "2i", 0.0768, 0.3283, 0.2765], ["F", "2i", 0.1413, 0.6569, 0.4233], ["F", "2i", 0.1416, 0.8065, 1.0148], ["F", "2i", 0.4115, 0.0874, 0.8914], ["F", "2i", 0.3719, 0.2073, 0.441], ["F", "2i", 0.4728, 0.225, 0.6567]], "relaxed_in": "r²SCAN+rVV10", "starting_structure": "a calculated one from the Materials Project"}, "values": {"band_gap_eV": 9.76, "gap_type": "direct", "valence_top_at": "Γ", "conduction_bottom_at": "Γ", "least_direct_gap_eV": 9.76, "band_gap_with_spin_orbit_eV": 9.76}, "ground_state": {"method": "r²SCAN+rVV10", "program": "dft", "energy_above_hull_meV_per_atom": 66, "band_gap_eV": 8.29, "magnetic_order": "none"}, "notes_on_the_results": {"notes": ["The valence bands are as high at a point near k = (0, 0.33, 0), to within 0.01 eV.", "Spin–orbit coupling doesn't change the gap in r²SCAN on this structure, and so is taken not to change HSE06's.", "The remaining notes are on the crystal's structure and ground state.", "The crystal's relaxation moved far from the starting structure."]}, "run_times": {"this_property": ["HSE06 single point with band energies (46 atoms, 18 k-points, bands at 7 k-points): 37 s on 16 vCPUs (Intel Xeon).", "r²SCAN single point, 2 runs (46 atoms): 8 s (24 k-points) and 21 s (112 k-points) on 16 vCPUs (Intel Xeon).", "r²SCAN single point with band energies, 2 runs (46 atoms, 24 k-points): 19 s (bands at 30 k-points) and 22 s (bands at 112 k-points) on 16 vCPUs (Intel Xeon).", "r²SCAN+SOC single point with band energies (46 atoms, 24 k-points, with a search for the band edges over many further k-points): 24 s on 16 vCPUs (Intel Xeon).", "Together these used 35 vCPU-minutes.", "Of these, the runs added for a study of the band edges with spin–orbit coupling (methods run: r²SCAN, r²SCAN+SOC) used 25 vCPU-minutes.", "A calculation may also rest on runs that weren't added for it."]}}